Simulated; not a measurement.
{"formula": "BN", "space_group": "P6_3/mmc", "property": "a dopant's or impurity's charge states, levels and formation energy", "of": {"defect": "Pd on B's site"}, "series": ["Guests on B's site in BN (P6_3/mmc)", "Pd on B's site in different crystals"], "results": {"r²SCAN+rVV10": {"method": {"name": "r²SCAN+rVV10 supercell at one k-point, searched from several starting structures in PBEsol, corrected for its size, and set against HSE06's band edges, with the energies of the states that are stable or nearly so from a larger supercell of 200 atoms", "program": "VASP 6.6.1 for the supercells and the alignment of the band edges, and our DFT code for the host's permittivities, gap in HSE06 and competing phases, with our own scripts for the search, the relaxations and the size correction", "known_error": "As it's run here, against 33 measured levels of 4d and 5d metals on a site (21 in Si or Ge), this method was 0.18 eV off on average, or 14% of the gap (35% at worst), and mostly too high, where guessing mid-gap is 26% off. Any that it didn't find in the gap (5) count as at its edge. That passed our mark. The tests of the method as it's run here weren't blind: the calculation, and our rules for which values count, were refined after results on those cases had been seen, though nothing was fitted to them. Formation energies were checked only for 8 interstitial 3d metals in Si, and were 0.43 eV (16%) from measured ones on average, and mostly too low.", "formation_energies": "They are VASP's, all lowered by 0.02 eV, which is our DFT code's difference from it on single points at a charge of 0, each with its own elements. That is because VASP's PAW files here are lighter."}, "values": {"host_band_gap_in_HSE06_eV": 5.51, "stable_charges": [1, 0, -1, -2, -3], "transition_levels": [{"charges": "+1/0", "above_valence_band_eV": 1.54, "below_conduction_band_eV": 3.97}, {"charges": "0/-1", "above_valence_band_eV": 3.01, "below_conduction_band_eV": 2.51}, {"charges": "-1/-2", "above_valence_band_eV": 4.41, "below_conduction_band_eV": 1.11}, {"charges": "-2/-3", "above_valence_band_eV": 5.04, "below_conduction_band_eV": 0.47}], "formation_energy_with_fermi_level_at_valence_band_top_eV": {"+2": 6.23, "+1": 5.36, "0": 6.9, "-1": 9.9, "-2": 14.31, "-3": 19.35}, "formation_energy_with_fermi_level_in_mid_gap_eV": 6.9, "growth_for_these_energies": {"favours_the_defect": "most", "chemical_potentials_from_elements_at_0_K_eV": {"Pd": 0.0, "B": -1.77}, "in_equilibrium_with": ["N₂ gas at 1000 K and 1 bar", "elemental Pd"]}, "unpaired_electrons": {"+1": 0, "0": 1, "-1": 2, "-2": 1, "-3": 0}, "capture_of_a_carrier": {"charge_before": -1, "captures": "hole", "zero_phonon_line_eV": 3.01, "relaxation_energy_eV": 0.46, "mean_phonon_energy_meV": 100, "huang_rhys_factor": 4.6, "classical_barrier_to_nonradiative_capture_eV": 3.53, "emission_peak_if_radiative_eV": 2.55, "emission_width_at_300_K_eV": 0.52}}, "bader_charges": {"method": "Bader's partition of r²SCAN+rVV10's density in our DFT code, on VASP's structures and spins, in units of e. They are usually much smaller than formal charges.", "by_the_cell's_charge": {"+1": {"guest": 0.99, "atom_that_it_replaces": 2.31, "nearest_neighbours": [{"element": "N", "count": 4, "mean_charge": -1.85, "in_the_perfect_crystal": -2.31}]}, "0": {"guest": 0.82, "atom_that_it_replaces": 2.31, "nearest_neighbours": [{"element": "N", "count": 4, "mean_charge": -1.95, "in_the_perfect_crystal": -2.31}]}, "−1": {"guest": 0.63, "atom_that_it_replaces": 2.31, "nearest_neighbours": [{"element": "B", "count": 1, "mean_charge": 2.25, "in_the_perfect_crystal": 2.31}, {"element": "N", "count": 4, "mean_charge": -2.05, "in_the_perfect_crystal": -2.31}]}, "−2": {"guest": 0.39, "atom_that_it_replaces": 2.31, "nearest_neighbours": [{"element": "B", "count": 3, "mean_charge": 2.24, "in_the_perfect_crystal": 2.31}, {"element": "N", "count": 4, "mean_charge": -2.13, "in_the_perfect_crystal": -2.31}]}, "−3": {"guest": 0.13, "atom_that_it_replaces": 2.31, "nearest_neighbours": [{"element": "B", "count": 3, "mean_charge": 2.19, "in_the_perfect_crystal": 2.31}, {"element": "N", "count": 3, "mean_charge": -2.19, "in_the_perfect_crystal": -2.31}]}}}, "second_code": {"method": "Our DFT code repeated the stable states in r²SCAN+rVV10 as single points on VASP's structures and spins, with its own PAW files and its own energies of the elements. It then searched each for a lower electronic state, with the spin free and the atoms held. The structures, the band edges, any change in a larger supercell and any hydrogen-like estimate are taken from the first calculation, so those aren't checked.", "levels_above_valence_band": {"(+1/0)": {"VASP_eV": 1.54, "dft_eV": 1.53, "difference_as_percent_of_the_gap": -0.3}, "(0/−1)": {"VASP_eV": 3.01, "dft_eV": 2.97, "difference_as_percent_of_the_gap": -0.6}, "(−1/−2)": {"VASP_eV": 4.41, "dft_eV": 4.38, "difference_as_percent_of_the_gap": -0.4}, "(−2/−3)": {"VASP_eV": 5.04, "dft_eV": 5.01, "difference_as_percent_of_the_gap": -0.7}}, "formation_energy_from_the_elements_in_mid_gap": {"VASP_eV": 8.69, "dft_eV": 8.67, "difference_as_percent": -0.2}, "search_by_charge": {"+1": "It found no state more than 0.05 eV lower.", "0": "It found no state more than 0.05 eV lower.", "−1": "It found no state more than 0.05 eV lower.", "−2": "It found no state more than 0.05 eV lower.", "−3": "It found no state more than 0.05 eV lower."}}, "g0w0": {"method": "Our DFT code ran G₀W₀ from r²SCAN, without spin–orbit coupling, on the host's own cell, with a k-mesh of 6×6×2, and on the defect's closed shells, with the supercell's 96 sites and one k-point. A closed shell's quasiparticle gives the level with the atoms held, and our own code corrects that for the cell's size, taking its charge as a point. VASP's energy of the relaxation that follows is added where an electron leaves, and subtracted where one arrives. A level that takes several electrons at once is the mean of its steps. These levels weren't converged in the cell's size or checked against measurements, and a d or f level can depend strongly on the functional from which G₀W₀ starts.", "host's_gap_eV": 6.34, "levels": {"(+1/0)": {"r²SCAN+rVV10's_level_as_percent_of_HSE06's_gap": 28, "G₀W₀'s_level_above_its_valence_band_eV": 1.63, "as_percent_of_its_gap": 26, "steps": [{"from_charge": 1, "to_charge": 0, "G₀W₀'s_level_with_the_atoms_held_eV": 2.0, "r²SCAN+rVV10's_relaxation_energy_eV": 0.38, "change_in_a_larger_supercell_eV": 0.01}]}, "(−2/−3)": {"r²SCAN+rVV10's_level_as_percent_of_HSE06's_gap": 91, "G₀W₀'s_level_above_its_valence_band_eV": 5.46, "as_percent_of_its_gap": 86, "steps": [{"from_charge": -3, "to_charge": -2, "G₀W₀'s_level_with_the_atoms_held_eV": 4.95, "r²SCAN+rVV10's_relaxation_energy_eV": 0.71, "change_in_a_larger_supercell_eV": -0.2}]}}}}, "HSE06": {"method": {"name": "HSE06 supercell at one k-point, with the atoms relaxed from where r²SCAN+rVV10 left them after a search in PBEsol, and also from where the other hybrid did, and corrected for its size, with r²SCAN+rVV10's changes of energy in a larger supercell of 200 atoms", "program": "Our DFT code, after the semilocal runs in VASP 6.6.1, with our own scripts for the search, the relaxations and the size correction", "known_error": "As it's run here, against 33 measured levels of 4d and 5d metals on a site (21 in Si or Ge), this method was 0.12 eV off on average, or 10% of the gap (32% at worst), and mostly too high, where guessing mid-gap is 26% off. Any that it didn't find in the gap (6) count as at its edge. That passed our mark. The tests of the method as it's run here weren't blind: the calculation, and our rules for which values count, were refined after results on those cases had been seen, though nothing was fitted to them."}, "values": {"host_band_gap_eV": 5.51, "stable_charges": [1, 0, -1, -2, -3], "transition_levels": [{"charges": "+1/0", "above_valence_band_eV": 1.36, "below_conduction_band_eV": 4.15}, {"charges": "0/-1", "above_valence_band_eV": 2.9, "below_conduction_band_eV": 2.61}, {"charges": "-1/-2", "above_valence_band_eV": 4.26, "below_conduction_band_eV": 1.26}, {"charges": "-2/-3", "above_valence_band_eV": 5.05, "below_conduction_band_eV": 0.46}], "capture_of_a_carrier": {"charge_before": -1, "captures": "hole", "zero_phonon_line_eV": 2.9, "relaxation_energy_eV": 0.46, "mean_phonon_energy_meV": 108, "huang_rhys_factor": 4.3, "classical_barrier_to_nonradiative_capture_eV": 3.21, "emission_peak_if_radiative_eV": 2.44, "emission_width_at_300_K_eV": 0.54}}}, "DD-RSH-CAM": {"method": {"name": "DD-RSH-CAM supercell at one k-point, with the atoms relaxed from where r²SCAN+rVV10 left them after a search in PBEsol, and also from where the other hybrid did, and corrected for its size, with r²SCAN+rVV10's changes of energy in a larger supercell of 200 atoms", "program": "Our DFT code, after the semilocal runs in VASP 6.6.1, with our own scripts for the search, the relaxations and the size correction", "known_error": "As it's run here, against 31 measured levels of 4d and 5d metals on a site (21 in Si or Ge), this method was 0.17 eV off on average, or 13% of the gap (32% at worst), and mostly too high, where guessing mid-gap is 25% off. Any that it didn't find in the gap (6) count as at its edge. That passed our mark. It gave no value for 2 more. The tests of the method as it's run here weren't blind: the calculation, and our rules for which values count, were refined after results on those cases had been seen, though nothing was fitted to them."}, "values": {"host_band_gap_eV": 6.73, "stable_charges": [1, 0, -1, -2, -3], "transition_levels": [{"charges": "+1/0", "above_valence_band_eV": 1.88, "below_conduction_band_eV": 4.85}, {"charges": "0/-1", "above_valence_band_eV": 3.39, "below_conduction_band_eV": 3.34}, {"charges": "-1/-2", "above_valence_band_eV": 5.12, "below_conduction_band_eV": 1.61}, {"charges": "-2/-3", "above_valence_band_eV": 5.94, "below_conduction_band_eV": 0.79}], "capture_of_a_carrier": {"charge_before": -1, "captures": "hole", "zero_phonon_line_eV": 3.39, "relaxation_energy_eV": 0.52, "mean_phonon_energy_meV": 113, "huang_rhys_factor": 4.6, "classical_barrier_to_nonradiative_capture_eV": 3.95, "emission_peak_if_radiative_eV": 2.87, "emission_width_at_300_K_eV": 0.58}}}}, "agreement": "The functionals r²SCAN+rVV10, HSE06 and DD-RSH-CAM agree that this defect can turn positive (a donor level) or negative (an acceptor level), and that it is stable at a charge of +1, 0, −1, −2 and −3. A level counts here however deep it is, and needn't dope the crystal. Of the levels that can be compared, (0/−1) differs most: r²SCAN+rVV10, HSE06 and DD-RSH-CAM put it 55%, 53% and 50% of the way up their gaps, and differ by 5% of the gap. These results aren't independent: the hybrids start from r²SCAN+rVV10's structures and spins, or from each other's, and try no other charge, and r²SCAN+rVV10 takes HSE06's band edges.", "formation_energy_from_the_elements_in_mid_gap": {"about": "The guest comes from its element at 0 K, and any atom that it replaces returns to its own, so no compound limits their chemical potentials. The Fermi level is in the middle of HSE06's gap, and each method has its own lowest charge there. The elements have r²SCAN's structures and magnetic orders in each method, but for weak moments and moves worth under 0.05 eV, and any change that r²SCAN found in a larger supercell is added in each. Unless it's noted otherwise, the r²SCAN and rev-vdW-DF2 values are VASP's, shifted by our DFT code's difference from it on single points in r²SCAN. The HSE06 value comes from the same code and supercells as its levels, with no dispersion forces. The rev-vdW-DF2 value comes from single points in VASP on r²SCAN's structures and spins, at each charge within 0.5 eV of the lowest in r²SCAN. HSE06's and rev-vdW-DF2's formation energies haven't been checked against measurements. HSE06's value rests on elemental Pd, and a hybrid is poorly suited to a metal with partly filled d bands.", "r²SCAN+rVV10": {"program": "VASP, shifted towards our DFT code", "charge": 0, "energy_eV": 8.67}, "HSE06": {"program": "our DFT code", "charge": 0, "energy_eV": 8.76, "by_charge_with_fermi_level_at_valence_band_top_eV": {"+1": 7.39, "0": 8.76, "−1": 11.66, "−2": 15.92, "−3": 20.97}}, "rev-vdW-DF2": {"program": "VASP, shifted towards our DFT code", "charge": 0, "energy_eV": 8.49}, "agreement": {"on_the_sign": "they agree", "spread_eV": 0.27, "spread_as_percent_of_the_mean_size": 3}}, "explaining_quantities": {"about": "These are for the first supercell, and the charges that came out stable, except those whose energy is only an estimate. Each functional relaxes from the last one's structure, and stops once it's predicted to gain under 8 meV more (16 in r²SCAN, after its first step), so distances may be a few hundredths of an Å off its own minimum, or still the last one's. One k-point can split bonds that should be equal, by as much as 6% for a soft centre in a narrow gap, and so a splitting of that size doesn't show a real distortion. A guest's move off its site may be false too. Orbitals are Kohn–Sham ones at the supercell's one k-point, which misses the band edges, and count from that functional's own valence-band top with no correction for the cell's charge, so they aren't transition levels. The nearest atoms needn't all be bonded.", "host_band_edges_on_r²SCAN+rVV10's_structure_with_the_mean_potentials_aligned": {"r²SCAN+rVV10": {"valence_band_top_eV": 0.0, "conduction_band_bottom_eV": 4.76}, "HSE06": {"valence_band_top_eV": -0.55, "conduction_band_bottom_eV": 4.96}}, "host_static_permittivity_in_r²SCAN_principal_values": [3.2, 6.3, 6.3], "r²SCAN+rVV10": {"moments_and_shares": "within VASP's atomic spheres", "nearest_atoms_of_the_replaced_atom_Å": {"N": [1.44, 1.44, 1.44]}, "by_charge": {"+1": {"nearest_atoms_Å": {"N": [1.93, 1.94, 1.96, 2.31]}, "guest_off_its_site_Å": 1.19, "largest_move_of_a_host_atom_Å": 0.41, "the_cell's_moment_μB": 0, "highest_filled_orbital": {"eV": 0.01, "percent_on_the_guest": 16}, "lowest_empty_orbital": {"eV": 1.17, "percent_on_the_guest": 48}}, "0": {"nearest_atoms_Å": {"N": [1.93, 2.04, 2.06, 2.27]}, "guest_off_its_site_Å": 1.31, "largest_move_of_a_host_atom_Å": 0.41, "the_cell's_moment_μB": 1, "moment_on_the_guest_μB": 0.4, "highest_filled_orbital": {"eV": 1.45, "percent_on_the_guest": 47}, "lowest_empty_orbital": {"eV": 2.01, "percent_on_the_guest": 50}}, "-1": {"nearest_atoms_Å": {"N": [2.05, 2.08, 2.08, 2.27], "B": [2.38]}, "guest_off_its_site_Å": 1.31, "largest_move_of_a_host_atom_Å": 0.46, "the_cell's_moment_μB": 2, "moment_on_the_guest_μB": 0.85, "highest_filled_orbital": {"eV": 2.07, "percent_on_the_guest": 46}, "lowest_empty_orbital": {"eV": 3.24, "percent_on_the_guest": 51}}, "-2": {"nearest_atoms_Å": {"N": [2.09, 2.12, 2.29, 2.29], "B": [2.37, 2.5, 2.51]}, "guest_off_its_site_Å": 1.09, "largest_move_of_a_host_atom_Å": 0.95, "the_cell's_moment_μB": 1, "moment_on_the_guest_μB": 0.46, "highest_filled_orbital": {"eV": 2.44, "percent_on_the_guest": 57}, "lowest_empty_orbital": {"eV": 3.41, "percent_on_the_guest": 55}}, "-3": {"nearest_atoms_Å": {"N": [2.12, 2.19, 2.2], "B": [2.23, 2.25, 2.48]}, "guest_off_its_site_Å": 1.42, "largest_move_of_a_host_atom_Å": 1.03, "the_cell's_moment_μB": 0, "highest_filled_orbital": {"eV": 2.71, "percent_on_the_guest": 35}, "lowest_empty_orbital": {"eV": 5.2, "percent_on_the_guest": 6}}}}, "HSE06": {"moments_and_shares": "Hirshfeld's and Voronoi's, in our DFT code", "nearest_atoms_of_the_replaced_atom_Å": {"N": [1.44, 1.44, 1.44]}, "by_charge": {"+1": {"nearest_atoms_Å": {"N": [1.89, 1.9, 1.91, 2.32]}, "guest_off_its_site_Å": 1.11, "largest_move_of_a_host_atom_Å": 0.33, "the_cell's_moment_μB": 0, "highest_filled_orbital": {"eV": -0.04, "percent_on_the_guest": 5}, "lowest_empty_orbital": {"eV": 2.13, "percent_on_the_guest": 40}}, "0": {"nearest_atoms_Å": {"N": [1.88, 2.01, 2.01, 2.27]}, "guest_off_its_site_Å": 1.25, "largest_move_of_a_host_atom_Å": 0.35, "the_cell's_moment_μB": 1, "moment_on_the_guest_μB": 0.43, "highest_filled_orbital": {"eV": 1.29, "percent_on_the_guest": 36}, "lowest_empty_orbital": {"eV": 3.03, "percent_on_the_guest": 40}}, "-1": {"nearest_atoms_Å": {"N": [2.02, 2.04, 2.05, 2.28], "B": [2.44]}, "guest_off_its_site_Å": 1.25, "largest_move_of_a_host_atom_Å": 0.43, "the_cell's_moment_μB": 2, "moment_on_the_guest_μB": 0.96, "highest_filled_orbital": {"eV": 2.03, "percent_on_the_guest": 35}, "lowest_empty_orbital": {"eV": 4.3, "percent_on_the_guest": 39}}, "-2": {"nearest_atoms_Å": {"N": [2.06, 2.08, 2.22], "B": [2.4, 2.52]}, "guest_off_its_site_Å": 1.2, "largest_move_of_a_host_atom_Å": 0.99, "the_cell's_moment_μB": 1, "moment_on_the_guest_μB": 0.55, "highest_filled_orbital": {"eV": 2.33, "percent_on_the_guest": 37}, "lowest_empty_orbital": {"eV": 4.58, "percent_on_the_guest": 47}}, "-3": {"nearest_atoms_Å": {"N": [2.09, 2.16, 2.17], "B": [2.22, 2.24, 2.5]}, "guest_off_its_site_Å": 1.42, "largest_move_of_a_host_atom_Å": 1.03, "the_cell's_moment_μB": 0, "highest_filled_orbital": {"eV": 2.71, "percent_on_the_guest": 27}, "lowest_empty_orbital": {"eV": 5.96, "percent_on_the_guest": 1}}}}, "DD-RSH-CAM": {"moments_and_shares": "Hirshfeld's and Voronoi's, in our DFT code", "nearest_atoms_of_the_replaced_atom_Å": {"N": [1.44, 1.44, 1.44]}, "by_charge": {"+1": {"nearest_atoms_Å": {"N": [1.88, 1.89, 1.89]}, "guest_off_its_site_Å": 1.04, "largest_move_of_a_host_atom_Å": 0.29, "the_cell's_moment_μB": 0, "highest_filled_orbital": {"eV": -0.08, "percent_on_the_guest": 2}, "lowest_empty_orbital": {"eV": 3.38, "percent_on_the_guest": 41}}, "0": {"nearest_atoms_Å": {"N": [1.87, 1.99, 2.0, 2.29]}, "guest_off_its_site_Å": 1.18, "largest_move_of_a_host_atom_Å": 0.3, "the_cell's_moment_μB": 1, "moment_on_the_guest_μB": 0.45, "highest_filled_orbital": {"eV": 1.03, "percent_on_the_guest": 34}, "lowest_empty_orbital": {"eV": 4.23, "percent_on_the_guest": 41}}, "-1": {"nearest_atoms_Å": {"N": [2.01, 2.02, 2.03, 2.31], "B": [2.51]}, "guest_off_its_site_Å": 1.2, "largest_move_of_a_host_atom_Å": 0.43, "the_cell's_moment_μB": 2, "moment_on_the_guest_μB": 1.09, "highest_filled_orbital": {"eV": 1.8, "percent_on_the_guest": 31}, "lowest_empty_orbital": {"eV": 5.77, "percent_on_the_guest": 40}}, "-2": {"nearest_atoms_Å": {"N": [2.05, 2.07, 2.26], "B": [2.48]}, "guest_off_its_site_Å": 1.16, "largest_move_of_a_host_atom_Å": 1.0, "the_cell's_moment_μB": 1, "moment_on_the_guest_μB": 0.65, "highest_filled_orbital": {"eV": 2.22, "percent_on_the_guest": 33}, "lowest_empty_orbital": {"eV": 6.28, "percent_on_the_guest": 47}}, "-3": {"nearest_atoms_Å": {"N": [2.09, 2.18, 2.19], "B": [2.23, 2.25, 2.52]}, "guest_off_its_site_Å": 1.42, "largest_move_of_a_host_atom_Å": 1.03, "the_cell's_moment_μB": 0, "highest_filled_orbital": {"eV": 2.75, "percent_on_the_guest": 28}, "lowest_empty_orbital": {"eV": 7.2, "percent_on_the_guest": 1}}}}}, "structure": {"host": {"relaxed_in": "r²SCAN+rVV10", "relaxed_by": "our DFT code", "cell": {"a": 2.501, "c": 6.529}, "sites": [["B", "2c", "1/3", "2/3", 0.25], ["N", "2d", "1/3", "2/3", 0.75]], "starting_structure": "a measured one from the Crystallography Open Database"}, "defect_in_r²SCAN+rVV10": {"supercell_vectors_Å": [[3.751, -6.497, 6.529], [-7.502, 0.0, 6.529], [-5.001, -8.662, 0.0]], "the_16_nearest_atoms_from_the_guest_by_charge_Å": {"+1": [["N", -1.03, -0.6, -1.51], ["N", 1.66, -0.65, -0.76], ["N", 0.27, 1.75, -0.83], ["N", 0.31, 0.17, 2.28], ["B", -0.97, -0.57, 2.3], ["B", -2.24, 0.17, -1.37], ["B", -0.97, -2.03, -1.37], ["B", -0.98, 2.36, -1.09], ["B", 1.56, -2.04, -1.08], ["B", 0.3, 1.64, 2.3], ["B", 1.58, -0.57, 2.3], ["B", 2.82, 0.17, -0.94], ["N", -2.21, 1.6, -1.18], ["B", 1.56, 2.34, -0.98], ["N", 0.29, -2.73, -1.19], ["N", -0.95, -2.0, 2.18]], "0": [["N", -0.94, -0.55, -1.59], ["N", 1.74, -0.63, -0.86], ["N", 0.33, 1.82, -0.89], ["N", 0.39, 0.22, 2.22], ["B", -0.89, -0.52, 2.22], ["B", -2.14, 0.23, -1.47], ["B", -0.88, -1.98, -1.47], ["B", 1.65, -0.52, 2.19], ["B", 0.38, 1.69, 2.2], ["B", 1.65, -1.99, -1.18], ["B", -0.89, 2.43, -1.19], ["N", -2.13, 1.67, -1.3], ["N", -2.12, 0.22, 2.12], ["N", 0.38, -2.69, -1.3], ["N", -0.87, -1.95, 2.13], ["B", 2.87, 0.2, -1.03]], "-1": [["N", 1.01, -0.56, -1.69], ["N", -1.7, -0.59, -1.05], ["N", -0.32, 1.81, -0.98], ["N", -0.35, 0.23, 2.24], ["B", 0.92, -0.51, 2.13], ["B", 0.93, -1.95, -1.49], ["B", 2.18, 0.2, -1.47], ["B", -1.61, -0.51, 2.14], ["B", -0.34, 1.68, 2.15], ["B", -1.61, -1.96, -1.3], ["B", 0.91, 2.41, -1.26], ["N", -0.34, -2.68, -1.38], ["N", 0.91, -1.96, 2.13], ["N", 2.17, 0.22, 2.12], ["N", 2.17, 1.66, -1.35], ["B", -2.84, 0.2, -1.14]], "-2": [["N", 1.41, -1.21, 0.95], ["N", -1.29, -1.22, 1.15], ["N", 0.08, -0.43, -2.25], ["N", 0.06, 1.25, 1.92], ["B", 0.08, 1.04, -2.12], ["B", -1.18, 1.75, 1.33], ["B", 1.27, 1.74, 1.29], ["B", -2.46, -0.48, 1.19], ["B", -1.18, -1.15, -2.24], ["B", 2.57, -0.46, 1.11], ["B", 1.34, -1.16, -2.26], ["N", -2.45, 1.0, 1.26], ["N", 2.55, 1.0, 1.21], ["B", -1.22, -2.6, 1.03], ["B", 1.31, -2.6, 0.98], ["N", -1.19, 1.75, -2.25]], "-3": [["N", 0.0, 0.2, -2.11], ["N", 1.32, -0.6, 1.65], ["N", -1.35, -0.6, 1.63], ["B", -1.24, -0.53, -1.79], ["B", 1.25, -0.53, -1.8], ["B", 0.0, 1.63, -1.87], ["B", -1.29, -1.98, 1.53], ["B", 1.26, -1.98, 1.56], ["B", 2.48, 0.13, 1.62], ["B", -2.52, 0.13, 1.61], ["N", -1.25, -2.0, -1.9], ["N", 1.26, -2.0, -1.92], ["N", -0.02, 1.88, 2.4], ["N", -0.02, -2.73, 1.51], ["N", -2.52, 0.19, -1.86], ["N", 2.52, 0.19, -1.87]]}}}, "notes": {"on all the methods": ["Charges from +3 to −3 were calculated, in a supercell of 96 atoms whose images lie 9.9 Å apart. There, at one mean-value k-point, away from Γ, VASP relaxed 80 defect structures with PBEsol, and then, with r²SCAN+rVV10, the best at each charge that the defect held. A relaxation stops, often at its first step in the second functional, once it is predicted to gain under 4 meV more in the first or 8 meV in the second (16 after its first step), and that gain is counted. One that runs out of steps may have up to 50 meV left. The size correction (after Kumagai and Oba) uses a static permittivity of 3.2 to 6.3 by axis. Of the structures in PBEsol, 44 began from random distortions, at charges of +1, 0, −1, −2 and −3. Where PBEsol left other forms near the best there, the lowest few were relaxed in r²SCAN+rVV10 too. Last, two in PBEsol began from the best structure of a nearby charge. That stage, with its finds carried to nearby charges, lowered the first supercell's own state by 0.50 eV at −3. Since the first supercell's size can decide between close structures, one more of them, at a charge of −2, was relaxed in r²SCAN+rVV10 in a larger one too. So were two that came of relaxing a winner's structure at a nearby charge in the first supercell, at charges of −1 and −3. For the charge −2 such a structure lies 0.12 eV (2% of HSE06's gap) below the earlier choice there, and 0.07 eV below it in the first supercell. It takes that one's place in both cells. A structure that was replaced didn't go on to the hybrids, in which it could be the lower.", "Only the nearest neighbours are listed, so longer bonds may be left out.", "Every value leaves out spin–orbit coupling, which in r²SCAN+rVV10 hardly changes the host's gap.", "The host was relaxed with its symmetry kept. On a coarser k-mesh that both codes took, VASP's gap with the supercell's PAW files differs from our DFT code's in HSE06 by −0.008 eV (−0.1%), and in DD-RSH-CAM by −0.008 eV (−0.1%).", "DD-RSH-CAM's share of exact exchange comes from the electronic permittivity in r²SCAN, and wasn't made self-consistent. Fitted to the screening in the random-phase approximation on r²SCAN's bands, its inverse range is 1.42 Å⁻¹.", "The search can still miss a lower structure. In 91 settled defects of a random sample, twelve further random starting structures at each charge that they held lowered the least energy at some Fermi level by over 0.1 eV in 11, in r²SCAN's first supercell. The median of those falls was 0.4 eV (17% of the gap), and the largest 1.9 eV. Counting unstable charges too, 27 of 424 states fell by over 0.1 eV. This record's values include no such further random structures.", "To scale any error here, 0.1 eV is 1.8% of this crystal's gap in HSE06. The tests and other runs of ours that the methods' notes cite mostly used earlier builds of the programs."], "on r²SCAN+rVV10": ["Aligned by the mean electrostatic potential, HSE06's valence-band top lies 0.55 eV below r²SCAN+rVV10's, and its conduction-band bottom 0.21 eV above r²SCAN+rVV10's, whose gap is 4.76 eV with the supercell's settings. Unless it is said below, a deep level stays put while those edges move, so its depth changes by that edge's shift.", "With r²SCAN+rVV10, VASP also relaxed the states that are stable or nearly so in a larger supercell, of 200 atoms whose images lie 12.5 Å apart, and corrected them likewise. That changed their energies by −0.05 eV at +1, −0.03 eV at 0, +0.02 eV at −1, −0.03 eV at −2 and −0.23 eV at −3. The results include those changes, while the structures and the relaxation that follows a capture are the first cell's. Any other charge takes the change of the nearest one that was repeated, or of that one's earlier structure where the larger cell chose another. Counting from the valence-band top, and with the structures that the larger cell chose, the first cell alone gave (+1/0) at 1.53 eV; (0/−1) at 2.95 eV; (−1/−2) at 4.45 eV; (−2/−3) at 5.25 eV. A still larger cell might move (−2/−3) by up to as much again, either way.", "At a charge of −1, with two unpaired electrons and 50% of the atoms' spin on one Pd, it has 4 N at 2.05 to 2.27 Å and 1 B at 2.38 Å, where B had 3 N at 1.44 Å, and lies 1.3 Å off the site. At a charge of −2, with one unpaired electron and 73% of the atoms' spin on one Pd and one N, it has 4 N at 2.09 to 2.29 Å and 3 B at 2.37 to 2.51 Å, where B had 3 N at 1.44 Å and 2 B at 2.50 Å, and lies 1.1 Å off the site, and one N atom has moved 1.0 Å off its site. At a charge of 0, with one unpaired electron and 85% of the atoms' spin on one Pd and two N, it has 4 N at 1.93 to 2.27 Å, where B had 3 N at 1.44 Å, and lies 1.3 Å off the site. At a charge of +1, it has 4 N at 1.93 to 2.31 Å, where B had 3 N at 1.44 Å, and lies 1.2 Å off the site. At a charge of −3, it has 3 N at 2.12 to 2.20 Å and 3 B at 2.23 to 2.48 Å, where B had 3 N at 1.44 Å (of which 1 N is now 3.05 Å away), and lies 1.4 Å off the site, and one N atom has moved 1.0 Å off its site.", "At a charge of −1 the defect can capture a hole from the valence-band top, which frees 3.01 eV. The atoms then move, by 1.2 amu^½ Å in mass-weighted distance, and give 0.46 eV to phonons, so the emission peaks at 2.55 eV. Of that relaxation, 0.12 eV is the correction for the cell's size, mostly for the ions' polarisation beyond it. The motion and its forces are only those within the cell. By the forces that set off that motion, the phonons' mean energy is 100 meV, and so the Huang–Rhys factor is 4.6. That makes the band 0.50 eV wide at half its height in the cold, and 0.52 eV at 300 K. The two states' parabolas cross 3.5 eV up, which is the classical barrier to capture without light. Any error in HSE06's gap passes into these energies. Stiff modes rule the phonons' mean energy, so the Huang–Rhys factor is a lower bound. This isn't the light of a transition within Pd's own d or f shells, which wasn't calculated. In our tests of an earlier version of this method in GaN, emission peaks were 0.15 to 0.9 eV too low, or 4 to 26% of its gap.", "Each layer's mean position in its plane was held, since in a supercell one defect can make whole layers slide, as it couldn't in a large crystal. Where Pd has a partly filled d or f shell, its levels are less sure, since r²SCAN misplaces such a shell.", "With the Fermi level at the valence-band top, the formation energy is 7.79 eV at a charge of +3. By these runs that charge is never stable, and in a larger cell the defect may not keep it.", "N₂ is taken as no richer than at 1000 K and 1 bar, and all else is at 0 K.", "The supercell's shape and volume were held, and the strain around this Pd reaches its images, so the formation energies may be too high or too low.", "At a charge of +2, where it isn't stable, the last carriers may be the band's own, which only so small a cell holds near the defect. The size correction reaches 2.8 eV in the first supercell, so the energy at a charge of +2 and −3 is less sure. HSE06 often makes so wide a gap too narrow, by a few tenths of an eV or, in the widest, by over 2 eV, so levels may lie further from one edge or both than is given, and one just inside the true gap may be missed. The edges' error also passes into the formation energies of charged states, and of those with a shallow or localised carrier.", "The chemical potentials rest on energies at 0 K in r²SCAN+rVV10, by our DFT code, of the elements, the host and any competing phases, each relaxed within its symmetry and searched for lower magnetic states in small cells. Those phases were picked from lists of known and predicted crystals by earlier calculations and learned potentials' estimates, so one may have been missed. Unmeasured cells that seem to be only the host with a little of the guest weren't counted."], "on HSE06": ["Our DFT code then relaxed the perfect cell and eight of the defect's structures in HSE06, on the same lattice but without dispersion forces. The perfect cell's atoms hardly moved. The valence-band top is the perfect cell's highest level, moved by HSE06's step from its k-point to the true top, and the gap of 5.5 eV is HSE06's by our DFT code.", "At each structure's end our DFT code searched for a lower electronic state, with the net spin free. The atoms were held in that search, so it can miss a state that is lower only once they have moved. For the states that count it found none more than 0.03 eV lower.", "At a charge of −2 the defect was also relaxed from the structure and spin that it has in DD-RSH-CAM, which gave the state that counts, whose gain on relaxing is from there.", "With r²SCAN+rVV10, VASP also relaxed the states that are stable or nearly so in a larger supercell, of 200 atoms whose images lie 12.5 Å apart, and corrected them likewise. That changed their energies by −0.05 eV at +1, −0.03 eV at 0, +0.02 eV at −1, −0.03 eV at −2 and −0.23 eV at −3. HSE06 wasn't run in that cell, and its energies at those charges are given the same changes. A still larger cell might move a level by up to as much again, either way. Any other charge takes the change of the nearest one that was repeated, or of that one's earlier structure where the larger cell chose another.", "As the Fermi level rises through the gap, the defect's charge goes from +1 to 0, then −1, then −2, then −3. (+1/0) lies 1.36 eV above the valence-band top and 4.15 eV below the conduction-band bottom. (0/−1) lies 2.90 eV above the valence-band top and 2.61 eV below the conduction-band bottom. (−1/−2) lies 4.26 eV above the valence-band top and 1.26 eV below the conduction-band bottom. (−2/−3) lies 5.05 eV above the valence-band top and 0.46 eV below the conduction-band bottom.", "Counting from the valence-band top, the study from r²SCAN+rVV10's energies, in the same gap, has (+1/0) at 1.54 eV; (0/−1) at 3.01 eV; (−1/−2) at 4.40 eV; (−2/−3) at 5.04 eV.", "At a charge of −1, with two unpaired electrons and 48% of the atoms' spin on one Pd, it has 4 N at 2.02 to 2.28 Å and 1 B at 2.44 Å, where B had 3 N at 1.44 Å, and lies 1.3 Å off the site. At a charge of 0, with one unpaired electron and 82% of the atoms' spin on one Pd and two N, it has 4 N at 1.88 to 2.27 Å, where B had 3 N at 1.44 Å, and lies 1.2 Å off the site. At a charge of −2, with one unpaired electron and 55% of the atoms' spin on one Pd, it has 3 N at 2.06 to 2.22 Å and 1 B at 2.40 Å, where B had 3 N at 1.44 Å (of which 1 N is now 2.66 Å away), and lies 1.2 Å off the site, and one N atom has moved 1.0 Å off its site. At a charge of +1, it has 3 N at 1.90 Å, where B had 3 N at 1.44 Å, and lies 1.1 Å off the site. At a charge of −3, it has 3 N at 2.09 to 2.17 Å and 3 B at 2.22 to 2.50 Å, where B had 3 N at 1.44 Å (of which 1 N is now 3.07 Å away), and lies 1.4 Å off the site, and one N atom has moved 1.0 Å off its site.", "In HSE06 some of the charge is in a band at a charge of +3, so that state is left out.", "The defect's own relaxation in HSE06 gained 0.07 eV at +2, 0.07 eV at +1, 0.06 eV at 0, 0.05 eV at −1, 0.03 eV at −2 and 0.03 eV at −3.", "At a charge of −1 the defect can capture a hole from the valence-band top, which frees 2.90 eV. The atoms then move, by 1.0 amu^½ Å in mass-weighted distance, and give 0.46 eV to phonons, so the emission peaks at 2.44 eV. Of that relaxation, 0.13 eV is the correction for the cell's size, mostly for the ions' polarisation beyond it. The motion and its forces are only those within the cell. By the forces that set off that motion, the phonons' mean energy is 108 meV, and so the Huang–Rhys factor is 4.3. That makes the band 0.53 eV wide at half its height in the cold, and 0.54 eV at 300 K. The two states' parabolas cross 3.2 eV up, which is the classical barrier to capture without light. Any error in HSE06's gap passes into these energies. Stiff modes rule the phonons' mean energy, so the Huang–Rhys factor is a lower bound. This isn't the light of a transition within Pd's own d or f shells, which wasn't calculated. This hybrid's light, as it's calculated here, wasn't checked against measurement.", "Each layer's mean position in its plane was held, since in a supercell one defect can make whole layers slide, as it couldn't in a large crystal. Where Pd has a partly filled d or f shell, its levels are less sure, since its starting structures and spins come from semilocal functionals, and a hybrid too can misplace such a shell.", "HSE06 often makes so wide a gap too narrow, by a few tenths of an eV or, in the widest, by over 2 eV, so levels may lie further from one edge or both than is given, and one just inside the true gap may be missed."], "on DD-RSH-CAM": ["Our DFT code then relaxed the perfect cell and eight of the defect's structures in DD-RSH-CAM, on the same lattice but without dispersion forces. The perfect cell's atoms hardly moved. The valence-band top is the perfect cell's highest level, moved by DD-RSH-CAM's step from its k-point to the true top, and the gap of 6.7 eV is DD-RSH-CAM's by our DFT code. DD-RSH-CAM's share of exact exchange falls from 100% at short range to 26% at long range, which is the inverse of the crystal's electronic permittivity, and is half way between at 0.3 Å.", "At each structure's end our DFT code searched for a lower electronic state, with the net spin free. The atoms were held in that search, so it can miss a state that is lower only once they have moved. For the states that count it found none more than 0.03 eV lower.", "At a charge of −2 the defect was also relaxed from the structure and spin that it has in HSE06, which gave no clearly lower state that it holds tightly.", "With r²SCAN+rVV10, VASP also relaxed the states that are stable or nearly so in a larger supercell, of 200 atoms whose images lie 12.5 Å apart, and corrected them likewise. That changed their energies by −0.05 eV at +1, −0.03 eV at 0, +0.02 eV at −1, −0.03 eV at −2 and −0.23 eV at −3. DD-RSH-CAM wasn't run in that cell, and its energies at those charges are given the same changes. A still larger cell might move a level by up to as much again, either way. Any other charge takes the change of the nearest one that was repeated, or of that one's earlier structure where the larger cell chose another.", "As the Fermi level rises through the gap, the defect's charge goes from +1 to 0, then −1, then −2, then −3. (+1/0) lies 1.88 eV above the valence-band top and 4.85 eV below the conduction-band bottom. (0/−1) lies 3.39 eV above the valence-band top and 3.34 eV below the conduction-band bottom. (−1/−2) lies 5.12 eV above the valence-band top and 1.61 eV below the conduction-band bottom. (−2/−3) lies 5.94 eV above the valence-band top and 0.79 eV below the conduction-band bottom.", "Counting from the valence-band top, the study from r²SCAN+rVV10's energies, in HSE06's gap of 5.5 eV, has (+1/0) at 1.54 eV; (0/−1) at 3.01 eV; (−1/−2) at 4.40 eV; (−2/−3) at 5.04 eV. That puts (+1/0) 3.97 eV, (0/−1) 2.51 eV, (−1/−2) 1.11 eV and (−2/−3) 0.47 eV below HSE06's conduction-band bottom.", "At a charge of −1, with two unpaired electrons and 55% of the atoms' spin on one Pd, it has 4 N at 2.01 to 2.31 Å, where B had 3 N at 1.44 Å, and lies 1.2 Å off the site. At a charge of 0, with one unpaired electron and 82% of the atoms' spin on one Pd and two N, it has 3 N at 1.87 to 2.00 Å, where B had 3 N at 1.44 Å, and lies 1.2 Å off the site. At a charge of −2, with one unpaired electron and 65% of the atoms' spin on one Pd, it has 3 N at 2.05 to 2.26 Å and 1 B at 2.48 Å, where B had 3 N at 1.44 Å (of which 1 N is now 2.64 Å away), and lies 1.2 Å off the site, and one N atom has moved 1.0 Å off its site. At a charge of +1, it has 3 N at 1.89 Å, where B had 3 N at 1.44 Å, and lies 1.0 Å off the site. At a charge of −3, it has 3 N at 2.09 to 2.19 Å and 3 B at 2.23 to 2.52 Å, where B had 3 N at 1.44 Å (of which 1 N is now 3.07 Å away), and lies 1.4 Å off the site, and one N atom has moved 1.0 Å off its site.", "In DD-RSH-CAM some of the charge is in a band at a charge of +3, so that state is left out.", "The defect's own relaxation in DD-RSH-CAM gained 0.14 eV at +2, 0.17 eV at +1, 0.13 eV at 0, 0.12 eV at −1, 0.22 eV at −2 and 0.06 eV at −3.", "At a charge of −1 the defect can capture a hole from the valence-band top, which frees 3.39 eV. The atoms then move, by 1.0 amu^½ Å in mass-weighted distance, and give 0.52 eV to phonons, so the emission peaks at 2.87 eV. Of that relaxation, 0.13 eV is the correction for the cell's size, mostly for the ions' polarisation beyond it. The motion and its forces are only those within the cell. By the forces that set off that motion, the phonons' mean energy is 113 meV, and so the Huang–Rhys factor is 4.6. That makes the band 0.57 eV wide at half its height in the cold, and 0.58 eV at 300 K. The two states' parabolas cross 3.9 eV up, which is the classical barrier to capture without light. Any error in DD-RSH-CAM's gap passes into these energies. Stiff modes rule the phonons' mean energy, so the Huang–Rhys factor is a lower bound. This isn't the light of a transition within Pd's own d or f shells, which wasn't calculated. This hybrid's light, as it's calculated here, wasn't checked against measurement.", "Each layer's mean position in its plane was held, since in a supercell one defect can make whole layers slide, as it couldn't in a large crystal. Where Pd has a partly filled d or f shell, its levels are less sure, since its starting structures and spins come from semilocal functionals, and a hybrid too can misplace such a shell."]}, "run_times": ["HSE06 single point, with a search for lower states, in our DFT code (96 atoms): 127 s on 8 vCPUs (AMD EPYC).", "HSE06 relaxation, with a search for lower states, in our DFT code, 4 runs (96 atoms): 59 to 766 s each on 8 vCPUs (AMD EPYC, Intel Xeon).", "HSE06 band edges of the host in our DFT code (4 atoms): 4 s on 16 vCPUs (AMD EPYC).", "HSE06 relaxation, with a search for lower states, in our DFT code, 6 runs (96 atoms): 18 to 38 s each on one H200.", "DD-RSH-CAM single point, with a search for lower states, in our DFT code (96 atoms): 214 s on 8 vCPUs (AMD EPYC).", "DD-RSH-CAM relaxation, with a search for lower states, in our DFT code, 4 runs (96 atoms): 92 to 2,293 s each on 8 vCPUs (AMD EPYC, Intel Xeon).", "DD-RSH-CAM band edges of the host in our DFT code (4 atoms): 5 s on 16 vCPUs (AMD EPYC).", "DD-RSH-CAM relaxation, with a search for lower states, in our DFT code, 6 runs (96 atoms): 23 to 89 s each on one H200.", "HSE06 single point, with a search for lower states, in our DFT code (96 atoms): 13 s on one H200.", "DD-RSH-CAM single point, with a search for lower states, in our DFT code (96 atoms): 27 s on one H200.", "HSE06 single point of a reference in our DFT code, 2 runs (1 to 12 atoms): 19 to 34 s each on 8 vCPUs (AMD EPYC, Intel Xeon).", "r²SCAN+rVV10 single point, with a search for lower states, in our DFT code, 6 runs (96 atoms): 33 to 88 s each on 8 vCPUs (AMD EPYC, Intel Xeon).", "r²SCAN+rVV10 single point of a reference in our DFT code, 2 runs (1 to 12 atoms): 3 to 7 s each on 8 vCPUs (AMD EPYC).", "G₀W₀ of the host in our DFT code (4 atoms): 4 s on 32 vCPUs (AMD EPYC).", "G₀W₀ of a doped supercell in our DFT code, 2 runs (96 atoms): 38 to 39 s each on 16 vCPUs (AMD EPYC)."]}